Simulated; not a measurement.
{"title": "A matched pair for the selective deposition of HfO₂: HfCpCl₃, with no inhibitor, on Pt(111) and on SiO₂", "precursor": "HfCpCl₃ [trichloro(cyclopentadienyl)hafnium]", "series": ["Selective deposition: HfCpCl₃ [trichloro(cyclopentadienyl)hafnium], with no inhibitor, on two surfaces. The first is each member in turn, and the second is amorphous SiO₂ with 4.1 OH per nm²", "Selective deposition: each precursor, with no inhibitor, on two surfaces. The first is bare Pt(111), and the second is amorphous SiO₂ with 4.1 OH per nm²"], "method": "Plane-wave PAW DFT, on periodic slabs. Learned potentials quenched any glass and proposed the poses and paths, and r²SCAN+rVV10 refined the lowest, so it gives the structures, bond lengths and charges. The other functionals' energies are single points on those structures, with hybrids only where the slab has a gap. A lower pose or path may exist, and only a few sorts of first reaction were searched.", "known_errors": "Such calculations failed our test of whether they predict a measured selectivity. A kinetic rule, which we fixed beforehand, turned their energies into a call of growth on one surface, on the other, or with no selectivity. It was right for 22 of 50 published cases (44%), where always saying “no selectivity” is right for 25. Of the 25 selective cases it got 6 and had 3 backwards, and it called 9 of the other 25 selective. Where all the functionals agreed it was right for 19 of 38. On 24 further cases it got 11, as does that same guess. This tests the slabs, the energies and that rule together, and says nothing of any one energy's accuracy. The simpler comparisons of rates that are given here weren't tested themselves, and neither they nor the methods' agreement should be read as a forecast of whether or where a film grows. Each surface is one small, ideal patch, which is taken to stay as it is. A rate is that of the most reactive site that was found, however scarce, so a face with few such sites can seem as reactive as one with many. Steps, grain boundaries, dirt, later reactions, the precursor's decomposition in the gas and the growth of nuclei are left out, so a ratio of first steps' rates isn't a film's selectivity. This method's transition states missed our check against measurements: r²SCAN+rVV10 put 18 of 19, mostly of small molecules on silicon and metals, lower against the gas than experiments do, and was off by 0.38 eV on average (76% of their mean size, or 3.7 decades in a rate at 250 °C), and rev-vdW-DF2 by 0.30 eV (59%). A second check judged r²SCAN+rVV10's mean errors by pass marks that we fixed beforehand. Its measurements are mostly of small molecules, and its desorptions mostly of weakly bound ones, near 200 K. The 55 free-energy barriers to desorption from metals were 22% off, mostly too high, which passes, but is no better than guessing one value for all (rev-vdW-DF2 was 30% off, mostly too low, and misses). Without Au and Ag r²SCAN+rVV10's error is 32%, which would miss. The 31 on bare oxides and graphite were 18% off, which passes (rev-vdW-DF2 was 29% off, and misses). The 20 prefactors of desorption were 1.5 decades off, mostly too high, which only just passes, but is no better than guessing one value for all. The 16 free-energy barriers to a first reaction on metals were 26% off, mostly too low, which misses (rev-vdW-DF2 was 26% off, mostly too low, and misses). The 14 free-energy barriers to a layer's decomposition on metals were 51% off, mostly too high, which misses, and is no better than guessing one value for all (rev-vdW-DF2 was 50% off, and misses). The worst was four times too high, in a perfect layer that left its fragments no free site, and 3 more layers gave no value. The 10 chances that a precursor reacts at a collision were 4.2 decades off, too high in 8, which misses, and is no better than guessing one value for all (rev-vdW-DF2 was 4.0 decades off, too high in 8, and misses). About half of those references are our estimates from the dose that saturates a face, whereas the calculation is for its best site. The 12 chances that H₂ or CH₄ reacts at a collision with a metal were 1.6 decades off, too high in 12, which passes (rev-vdW-DF2 was 1.0 decades off, too high in 10, and passes). The 43 full layers' densities were 27% off, which misses. On metals the outcome was right for 42 of 43 molecules that react on heating, and 18 of 27 that leave whole, which misses. Another 5 of its slowest cases hadn't ended. No rate was checked for a precursor of Mo, Ru or Hf, on a native oxide, or for any precursor on a layer. The SiO₂ slab isn't in its lowest form. The values here count from the slab as it was prepared, unless they say otherwise.", "definitions": "Energies are electronic ones, in eV, with no zero-point term. A binding energy, a top and a reaction energy count from the surface and the molecule apart, and are negative where they lie lower. A reaction's top is its highest saddle, or what stands in for one, and its products may lie higher still. Its barrier is that top above the whole molecule's bound state, as it's given. No barrier was searched between that state and the gas or a path's start, so the desorption barrier is taken as the binding's size. A reaction's values are those of the site where its path was followed, and its product may lie lower at another. A table of the fastest reaction's rates takes each method's own fastest at each temperature. A star marks what is bound to the surface, and ·H a molecule or ligand that has taken up a hydrogen.", "rates": {"about": "Rates are by transition-state theory, from each named method's energies on r²SCAN+rVV10's structures, with a value for each temperature. The spread is the range of the methods' logarithms. rev-vdW-DF2 and optB88-vdW are close kin, so their agreement shows little. Gases are ideal, with their translation, rigid rotation, symmetry number and spin. Calculated vibrations are r²SCAN+rVV10's harmonic ones, of the whole molecule and of the surface's light atoms that it engages. A small imaginary one counts as real, and any under 50 cm⁻¹ is raised to that. Estimated vibrations come from a rule of ours, which turns a gas's rigid motions into soft vibrations and is fitted to calculated ones, so their prefactors are only typical ones. On 919 calculated states, most of them outside that fit, it misses the free energy's thermal part by 12% on average (about 13-fold in a rate at 280 °C), and by far more with bulky ligands, so it's shifted to match a like calculated state where there is one. Every site is taken to cover 0.2 nm², to match the calculated one, to ignore its neighbours and to trap each molecule that strikes it while it's empty. Desorption follows from that by detailed balance. “At once” marks a constant over kT/h, about 10¹³ s⁻¹, where this theory fails and no spread is given. A reaction's rate is how fast an unreacted site is converted for good, if that were its only reaction. A product can fall back until its by-product leaves, or until a further step uses it up, which is assumed to take a second. Only the time that a site spends unreacted is counted, so a rate can exceed that step's. An H atom that splits off an arriving molecule on a metal is assumed not to return. The rate includes the wait for a molecule, so it can't exceed the collisions, and methods that all reach that limit may still differ on the barrier. Tunnelling, other conformers and a weakly bound molecule's free gliding are left out, so the spread isn't the whole error. These are single steps on an ideal face, and not rates of growth.", "celsius": [150, 250, 350], "pressures_Pa": {"precursor": 10}}, "surfaces": {"Pt(111)": {"is": "bare Pt(111)", "work_function_eV": {"r²SCAN+rVV10": 5.82}}, "SiO₂": {"is": "amorphous SiO₂ with 4.1 OH per nm²", "note": "This is one patch of 1.5 nm² of one glass, whose sites differ from each other and from other patches'. It has strained small rings, and hollows about 5 Å deep.", "slab's_band_edges_from_the_vacuum_eV": {"r²SCAN+rVV10": {"highest_filled": -8.15, "lowest_empty": -1.93}, "HSE06-D3(BJ)": {"highest_filled": -9.09, "lowest_empty": -1.75}}}}, "precursor_on_the_clean_surfaces": {"Pt(111)": {"cell": "1.07 nm², 64 atoms before the gas, 3×3 k-points and 570 eV", "doubts": ["Some of these results are doubtful; see the notes after them."], "whole_molecule": {"held_by": "2 bonds between its Hf and the face's Pt and 3 bonds between its Cl and the face's Pt", "shortest_distances_Å": {"its Hf to the face's Pt": 2.56, "its Cl to the face's Pt": 2.37}, "its_most_stretched_bond": "Hf–Cl, by 11%", "bader_charge_of_the_bound_molecule_e": 0.24, "binding_energy_eV": {"r²SCAN+rVV10": -2.0, "rev-vdW-DF2": -1.48, "optB88-vdW": -1.52, "spread": "0.52 eV (26%)"}, "vibrations": "calculated", "desorption": {"log10_prefactor_per_second_at_250_C": 18.6, "log10_rate_constant_per_second": {"r²SCAN+rVV10": [-4.0, 0.3, 3.3], "rev-vdW-DF2": [2.2, 5.3, 7.4], "optB88-vdW": [1.7, 4.9, 7.1], "spread": [6.2, 5.0, 4.1]}}}, "fastest_reaction_by_r²SCAN+rVV10_at_250_C": {"equation": "HfCpCl₃ → HfCl₃* + C₅H₅*", "doubts": ["Some of these results are doubtful; see the notes after them."], "sort": "scission of its Hf–C₅H₅ bond", "lengths_at_its_top_Å": {"Hf–C, parting": 2.47}, "bader_charge_of_the_gas's_atoms_at_its_end_e": 0.64, "barrier_eV": {"r²SCAN+rVV10": 0.65, "rev-vdW-DF2": 0.67, "optB88-vdW": 0.69, "spread": "0.04 eV (6%)"}, "top_eV": {"r²SCAN+rVV10": -1.35, "rev-vdW-DF2": -0.81, "optB88-vdW": -0.83, "spread": "0.54 eV (40%)"}, "reaction_energy_eV": {"r²SCAN+rVV10": -3.54, "rev-vdW-DF2": -2.93, "optB88-vdW": -2.91, "spread": "0.63 eV (18%)"}, "vibrations": "calculated and estimated", "log10_prefactor_per_second_at_250_C": 12.7, "notes_on_the_results": {"doubts": ["Another proposed path, which might be lower, came to nothing in DFT.", "One of its bonds parts where no saddle was located, so its saddle is that of another stage."]}}, "log10_rate_of_the_fastest_reaction_per_site_per_second": {"r²SCAN+rVV10": [4.1, 4.1, 4.1], "rev-vdW-DF2": [4.1, 4.1, 3.8], "optB88-vdW": [4.0, 4.1, 3.8], "spread": [0.1, 0.0, 0.3]}, "other_reactions": [{"equation": "HfCpCl₃ → Hf(C₅H₅)Cl₂* + Cl*", "r²SCAN+rVV10": {"top_eV": -1.78, "reaction_energy_eV": -2.12}, "notes_on_the_results": {"doubts": ["At 250 °C its product mostly falls back."]}}, {"equation": "HfCpCl₃ → C₅H₄Cl₃Hf* + H*, by C–H scission", "doubts": ["Some of these results are doubtful; see the notes after them."], "r²SCAN+rVV10": {"top_eV": -1.28, "reaction_energy_eV": -2.16}, "notes_on_the_results": {"doubts": ["Its reaction energy is that of a lower form of the product, to which no way was calculated."]}}], "notes_on_the_results": {"doubts": ["The program warned of the electronic state or energy of the bound molecule (unconfirmed nonmagnetic state)."]}}, "SiO₂": {"cell": "1.45 nm², 101 atoms before the gas, 1×1 k-points and 540 eV", "whole_molecule": {"held_by": "2 bonds between its Hf and the face's O and 3 hydrogen bonds between its Cl and the face's H", "shortest_distances_Å": {"its Hf to the face's O": 2.35, "its Cl to the face's H": 2.23}, "its_most_stretched_bond": "Hf–Cl, by 6%", "bader_charge_of_the_bound_molecule_e": -0.01, "binding_energy_eV": {"r²SCAN+rVV10": -1.14, "rev-vdW-DF2": -0.85, "optB88-vdW": -1.12, "HSE06-D3(BJ)": -1.18, "ωB97M-V": -1.29, "spread": "0.44 eV (39%)"}, "vibrations": "calculated", "desorption": {"log10_prefactor_per_second_at_250_C": 19.0, "log10_rate_constant_per_second": {"r²SCAN+rVV10": [6.9, 9.2, 10.8], "rev-vdW-DF2": [10.3, 12.0, "at once"], "optB88-vdW": [7.1, 9.4, 10.9], "HSE06-D3(BJ)": [6.4, 8.8, 10.5], "ωB97M-V": [5.1, 7.8, 9.6], "spread": [5.2, 4.2, null]}}}, "fastest_reaction_by_r²SCAN+rVV10_at_250_C": {"equation": "O–H* + HfCpCl₃ → O–Hf(C₅H₅)Cl₂* + HCl", "doubts": ["Some of these results are doubtful; see the notes after them."], "sort": "exchange of its Cl with the face's O–H", "lengths_at_its_top_Å": {"O–H, parting": 1.41, "H–Cl, forming": 1.41, "Hf–O, forming": 2.04}, "barrier_eV": {"r²SCAN+rVV10": 0.72, "rev-vdW-DF2": 0.53, "optB88-vdW": 0.58, "HSE06-D3(BJ)": 0.67, "ωB97M-V": 0.94, "spread": "0.41 eV (57%)"}, "top_eV": {"r²SCAN+rVV10": -0.41, "rev-vdW-DF2": -0.32, "optB88-vdW": -0.54, "HSE06-D3(BJ)": -0.5, "ωB97M-V": -0.35, "spread": "0.22 eV (54%)"}, "reaction_energy_with_the_by_product_in_the_gas_eV": {"r²SCAN+rVV10": -0.43, "rev-vdW-DF2": -0.41, "optB88-vdW": -0.58, "HSE06-D3(BJ)": -0.58, "ωB97M-V": -0.48, "spread": "0.17 eV (40%)"}, "desorption_barrier_of_the_by_product_eV": {"r²SCAN+rVV10": 0.35, "rev-vdW-DF2": 0.31, "optB88-vdW": 0.39, "HSE06-D3(BJ)": 0.37, "ωB97M-V": 0.34, "spread": "0.08 eV (23%)"}, "vibrations": "calculated", "log10_prefactor_per_second_at_250_C": 12.6, "notes_on_the_results": {"doubts": ["Another proposed path, which might be lower, came to nothing in DFT.", "A path with a saddle 0.38 eV lower was passed over, for its poorer product or its other stages."]}}, "log10_rate_of_the_fastest_reaction_per_site_per_second": {"r²SCAN+rVV10": [2.9, 1.9, 1.2], "rev-vdW-DF2": [1.9, 1.0, 0.5], "optB88-vdW": [4.0, 3.1, 2.3], "HSE06-D3(BJ)": [3.8, 2.7, 1.9], "ωB97M-V": [2.1, 1.3, 0.7], "spread": [2.1, 2.1, 1.8]}, "other_reactions": [{"equation": "O–H* + HfCpCl₃ → O–HfCl₃* + CpH", "r²SCAN+rVV10": {"top_eV": -0.02, "reaction_energy_with_the_by_product_in_the_gas_eV": -0.46}, "notes_on_the_results": {"doubts": ["A neighbouring proton served, and at the path's end its group hasn't got the reacting group's own in return."]}}]}}, "comparison": {"about": "These are calculated steps on ideal slabs, and no forecast of whether or where a film grows, even where the methods agree. A rule that we built on such steps called 22 of 50 published cases of selective deposition rightly (44%), where always saying “no selectivity” gets 25. What follows comes from the same states as the rates above. The precursor's uptake is how often an empty site gains it for at least a second. Where the bound molecule stays that long, every collision is assumed to count, less any that a calculated saddle before that state turns back. Otherwise it's the collisions times the chance of its likeliest reaction that leaves its central atom there. It has a range where a product can fall back or carry that atom off, or where the whole molecule, if it ignored its neighbours, would fill most sites but leaves within a second, as the further step that uses that state up takes a second or no time. Where r²SCAN+rVV10 has a by-product leave within that second, its calculated exit is the further step, and gives no range.", "log10_of_the_precursor's_uptake_on_Pt(111)_over_that_on_SiO₂": {"r²SCAN+rVV10": [1.2, 2.2, 2.8], "rev-vdW-DF2": [2.3, 3.0, 3.3], "optB88-vdW": [0.2, 1.0, 1.5], "spread": [2.1, 2.0, 1.8]}, "at_250_C": "By r²SCAN+rVV10, on Pt(111) the precursor is taken up by reacting (HfCpCl₃ → HfCl₃* + C₅H₅*), at about 10^4 s⁻¹. On Pt(111) part of that reaction's way has no calculated top, so the rate may be too high. On SiO₂ the precursor is taken up by reacting (O–H* + HfCpCl₃ → O–Hf(C₅H₅)Cl₂* + HCl), at about 10^2 s⁻¹. On SiO₂ that reaction may have an easier way than the one that is given, so the rate may be too low. Its calculated uptake is at least tenfold faster on Pt(111) by all 3 methods. It's over 1 s⁻¹ on both by all 3 methods."}, "run_times": {"about": "Measured hours of all the calculations that this pair draws on, most of which other records share. A card is a GPU.", "programs": ["dft", "dft", "PET-MAD-S 1.6.0", "simple-dftd3 1.7"], "r²SCAN+rVV10": {"core_hours": 719.16, "card_hours": 0.05}, "rev-vdW-DF2": {"core_hours": 51.56}, "optB88-vdW": {"core_hours": 38.42}, "HSE06-D3(BJ)": {"core_hours": 12.48, "card_hours": 0.01}, "ωB97M-V": {"core_hours": 29.15, "card_hours": 0.02}, "searches, and other runs": {"core_hours": 183.89, "card_hours": 0.08}}}